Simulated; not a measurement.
{"formula": "Sc3Al3C2O5", "space_group": "P6_3/mmc", "property": "phonon spectrum", "method": {"name": "harmonic phonons by finite displacements in r²SCAN", "program": "Our DFT code for the forces and phonopy 4.13 for the interpolation, with our own scripts for the force constants and sums", "known_error": "In our tests of r²SCAN, 11 of 136 crystals with a measured structure had an imaginary mode, and in 7 crystals whose lowest mode was at 20i to 73i cm⁻¹, VASP's lay within 9 cm⁻¹ of it."}, "notes": ["The force constants are from frozen waves at 8 distinct wavevectors, on a superlattice that is at least 13 Å across.", "The LO–TO splitting is from Born charges and ε∞ found by perturbation theory in our DFT code with r²SCAN.", "The zone's boundary is listed only where a wave doubles the cell.", "A negative frequency is an imaginary one.", "Wavevectors q are in the reciprocal axes of the conventional cell."], "caution": "Some of these results are doubtful; see the notes after them.", "values": {"has_imaginary_modes": true, "most_imaginary_frequency_cm-1": -67, "most_imaginary_at": "q = (1/4, 1/4, 0)", "highest_frequency_cm-1": 814, "optical_frequencies_at_gamma_cm-1": [60, 60, 62, 62, 98, 100, 108, 108, 118, 118, 137, 137, 188, 196, 199, 199, 204, 204, 214, 214, 216, 216, 241, 241, 241, 241, 244, 260, 290, 360, 360, 360, 360, 365, 365, 365, 365, 374, 383, 416, 434, 434, 434, 434, 438, 438, 439, 439, 464, 558, 575, 575, 575, 575, 588, 602, 618, 618, 618, 618, 646, 647, 648, 648, 648, 648, 648, 660, 708, 708, 760, 761, 762, 783, 813], "frequencies_at_zone_boundary_cm-1": {"M": [-48, -45, 109, 113, 199, 200, 201, 203, 208, 210, 219, 221, 269, 269, 269, 271, 288, 288, 292, 293, 300, 300, 314, 320, 329, 330, 351, 354, 364, 366, 389, 389, 389, 389, 407, 411, 415, 415, 418, 418, 424, 426, 436, 440, 460, 465, 475, 476, 484, 496, 503, 517, 525, 527, 541, 541, 553, 557, 568, 568, 590, 593, 625, 625, 627, 630, 634, 635, 637, 637, 638, 638, 685, 685, 726, 726, 752, 752], "L": [-46, -46, 111, 111, 200, 200, 202, 202, 209, 209, 220, 220, 269, 269, 270, 270, 288, 288, 292, 292, 300, 300, 316, 316, 330, 330, 353, 353, 365, 365, 389, 389, 389, 389, 408, 408, 415, 415, 418, 418, 426, 426, 438, 438, 461, 461, 479, 479, 486, 486, 512, 512, 526, 526, 541, 541, 555, 555, 568, 568, 592, 592, 625, 625, 628, 628, 634, 634, 637, 637, 638, 638, 685, 685, 726, 726, 752, 752], "A": [31, 31, 31, 31, 50, 50, 89, 89, 89, 89, 131, 131, 131, 131, 147, 147, 201, 201, 201, 201, 215, 215, 215, 215, 234, 234, 241, 241, 241, 241, 308, 308, 360, 360, 360, 360, 365, 365, 365, 365, 379, 379, 434, 434, 434, 434, 438, 438, 438, 438, 465, 465, 575, 575, 575, 575, 588, 588, 618, 618, 618, 618, 646, 646, 648, 648, 648, 648, 648, 648, 708, 708, 760, 760, 762, 762, 813, 813]}, "dispersion_cm-1": {"(ζ, 0, 0)": {"ζ = 0": [0, 0, 0, 60, 60, 62, 62, 98, 100, 108, 108, 118, 118, 137, 137, 188, 196, 199, 199, 204, 205, 214, 214, 216, 216, 241, 241, 241, 244, 260, 262, 290, 360, 360, 360, 360, 365, 365, 365, 374, 383, 416, 418, 434, 434, 434, 434, 438, 439, 439, 460, 464, 558, 575, 575, 575, 579, 588, 602, 618, 618, 618, 646, 647, 648, 648, 648, 648, 648, 660, 708, 708, 760, 761, 762, 783, 791, 813], "ζ = 1/4": [112, 116, 145, 146, 149, 151, 160, 165, 176, 178, 179, 182, 187, 199, 238, 240, 250, 251, 252, 260, 263, 267, 284, 284, 291, 299, 325, 332, 337, 338, 349, 352, 355, 360, 367, 372, 373, 373, 376, 377, 416, 416, 425, 426, 427, 427, 428, 428, 436, 439, 499, 505, 527, 538, 541, 558, 572, 572, 578, 579, 602, 604, 614, 615, 624, 624, 644, 644, 684, 686, 711, 715, 727, 731, 747, 748, 781, 781], "ζ = 1/2": [-48, -45, 109, 113, 199, 200, 201, 203, 208, 210, 219, 221, 269, 269, 269, 271, 288, 288, 292, 293, 300, 300, 314, 320, 329, 330, 351, 354, 364, 366, 389, 389, 389, 389, 407, 411, 415, 415, 418, 418, 424, 426, 436, 440, 460, 465, 475, 476, 484, 496, 503, 517, 525, 527, 541, 541, 553, 557, 568, 568, 590, 593, 625, 625, 627, 630, 634, 635, 637, 637, 638, 638, 685, 685, 726, 726, 752, 752]}, "(ζ, ζ, 0)": {"ζ = 0": [0, 0, 0, 60, 60, 62, 62, 98, 100, 108, 108, 118, 118, 137, 137, 188, 196, 199, 199, 204, 205, 214, 214, 216, 216, 241, 241, 241, 244, 260, 262, 290, 360, 360, 360, 360, 365, 365, 365, 374, 383, 416, 418, 434, 434, 434, 434, 438, 439, 439, 460, 464, 558, 575, 575, 575, 579, 588, 602, 618, 618, 618, 646, 647, 648, 648, 648, 648, 648, 660, 708, 708, 760, 761, 762, 783, 791, 813], "ζ = 1/3*": [-110, -110, 78, 78, 195, 195, 271, 271, 277, 277, 278, 278, 290, 290, 322, 322, 326, 326, 326, 326, 334, 334, 337, 339, 353, 356, 357, 357, 363, 364, 399, 402, 402, 406, 408, 408, 414, 419, 420, 420, 437, 437, 442, 442, 448, 448, 459, 460, 462, 462, 475, 475, 497, 497, 507, 507, 564, 564, 575, 575, 598, 598, 612, 612, 618, 618, 618, 618, 668, 668, 691, 691, 691, 691, 714, 714, 753, 753], "ζ = 1/2": [-48, -45, 109, 113, 199, 200, 201, 203, 208, 210, 219, 221, 269, 269, 269, 271, 288, 288, 292, 293, 300, 300, 314, 320, 329, 330, 351, 354, 364, 366, 389, 389, 389, 389, 407, 411, 415, 415, 418, 418, 424, 426, 436, 440, 460, 465, 475, 476, 484, 496, 503, 517, 525, 527, 541, 541, 553, 557, 568, 568, 590, 593, 625, 625, 627, 630, 634, 635, 637, 637, 638, 638, 685, 685, 726, 726, 752, 752]}, "(0, 0, ζ)": {"ζ = 0": [0, 0, 0, 60, 60, 62, 62, 98, 100, 108, 108, 118, 118, 137, 137, 188, 196, 199, 199, 204, 204, 214, 214, 216, 216, 241, 241, 241, 241, 260, 290, 321, 360, 360, 360, 360, 365, 365, 365, 365, 374, 383, 434, 434, 434, 434, 438, 438, 439, 439, 464, 465, 575, 575, 575, 575, 588, 588, 618, 618, 618, 618, 646, 647, 648, 648, 648, 648, 648, 648, 708, 708, 760, 760, 761, 762, 813, 813], "ζ = 1/4*": [16, 16, 25, 47, 47, 75, 76, 76, 101, 101, 123, 124, 124, 136, 136, 170, 200, 200, 203, 203, 214, 214, 214, 216, 216, 241, 241, 241, 241, 251, 297, 317, 360, 360, 360, 360, 365, 365, 365, 365, 375, 381, 434, 434, 434, 434, 438, 438, 439, 439, 464, 465, 575, 575, 575, 575, 588, 588, 618, 618, 618, 618, 646, 647, 648, 648, 648, 648, 648, 648, 708, 708, 760, 760, 761, 762, 813, 813], "ζ = 1/2": [31, 31, 31, 31, 50, 50, 89, 89, 89, 89, 131, 131, 131, 131, 147, 147, 201, 201, 201, 201, 215, 215, 215, 215, 234, 234, 241, 241, 241, 241, 308, 308, 360, 360, 360, 360, 365, 365, 365, 365, 379, 379, 434, 434, 434, 434, 438, 438, 438, 438, 465, 465, 575, 575, 575, 575, 588, 588, 618, 618, 618, 618, 646, 646, 648, 648, 648, 648, 648, 648, 708, 708, 760, 760, 762, 762, 813, 813]}}, "density_of_states": {"bin_width_cm-1": 50, "percent_of_modes": [0, 1, 4, 5, 7, 9, 9, 11, 13, 5, 5, 8, 9, 5, 5, 3, 0], "percent_imaginary": 1.0}, "mean_frequency_cm-1": null, "zero_point_energy_meV_per_atom": null, "vibrational_entropy_J_per_K_mol_atoms": null, "isochoric_heat_capacity_J_per_K_mol_atoms": null}, "structure": {"cell": {"a": 3.253, "c": 31.527}, "sites": [["Sc", "2a", 0, 0, 0], ["Sc", "4f", "1/3", "2/3", 0.1596], ["Al", "2b", 0, 0, 0.25], ["Al", "4f", "1/3", "2/3", 0.5692], ["C", "4f", "1/3", "2/3", 0.0464], ["O", "2c", "1/3", "2/3", 0.25], ["O", "4e", 0, 0, 0.1912], ["O", "4f", "1/3", "2/3", 0.6277]], "relaxed_in": "r²SCAN", "starting_structure": "a calculated one from the Materials Project"}, "ground_state": {"method": "r²SCAN", "program": "our DFT code", "energy_above_hull_meV_per_atom": 20, "magnetic_order": "none"}, "notes_on_the_results": {"notes": ["There are imaginary modes at 4 of the 8 wavevectors that were calculated. The lowest calculated mode is 67i cm⁻¹ at q = (1/4, 1/4, 0). It has 70% of its kinetic energy on Sc and 27% on O, and moves the atoms mostly along c. So the crystal would distort at 0 K, unless zero-point motion prevents it. Heat can make such a structure stable, which harmonic phonons can't show. The interpolation between the waves goes down to 110i cm⁻¹, which may be its own error.", "The optical frequencies at Γ are without the shift of the longitudinal modes, which takes none above the highest.", "The sums over the modes don't count as values, since they need every mode to be real. With every imaginary mode, which is 1.0% of all, taken as a real one of the same size, the sums over the zone give a mean frequency of 423 cm⁻¹, a zero-point energy of 78.7 meV per atom, and at 298 K an entropy of 14.4 and a heat capacity of 17.6 J/(K·mol of atoms).", "The dispersion's lines are in the reciprocal axes of the conventional cell, and run from Γ up to the wave that doubles the primitive cell. A point with * is interpolated, which is least sure for the lowest branches, and can make a real mode imaginary. At ζ = 0 the longitudinal modes have their shift for that direction. A mode with * that lies below the lowest calculated one may be the interpolation's own error. Here the interpolation may well make the lowest modes too soft.", "The remaining notes are on the crystal's structure and ground state.", "At its size, the gap in r²SCAN is typically 20 to 40% too narrow, by our tests, and can be under half the real one."]}, "run_times": {"this_property": ["Our DFT code, r²SCAN single point, 99 runs: from 22 s (26 atoms, 384 k-points) to 12 min (104 atoms, 96 k-points) on 16 vCPUs, summing to 7.0 h.", "Our DFT code, r²SCAN DFPT permittivity and Born charges with their ground state (26 atoms, 100 k-points, 392-point k-mesh for the density and further k-points of its own for the field's response): 58 s on 16 vCPUs (AMD EPYC).", "phonopy, phonon spectrum and thermal properties from given force constants (26 atoms): 8 s on 4 vCPUs (AMD EPYC).", "phonopy, phonon density of states from given force constants (26 atoms): 5 s on 4 vCPUs (AMD EPYC).", "phonopy, phonon dispersion from given force constants (26 atoms): 3 s on 4 vCPUs (AMD EPYC).", "Together these used 113 vCPU-hours."]}}